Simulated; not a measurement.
{"film": "amorphous In–Ga oxide (In:Ga = 1:5)", "defect": "none", "method": "Plane-wave PAW DFT in VASP 6.6.1, with the potentials In_d, Ga_d_GW, Zn, O and H, at 450 eV, in a periodic amorphous cell of about 72 metal atoms, made self-consistent at the one k-point (¼, ¼, ¼). Each run begins with a rough one in PBEsol, which in a charged cell gives a BRMIX warning, as it starts from neutral atoms. Every run is a single point at a structure that r²SCAN relaxed in our DFT code, in a cell that a learned potential had quenched. r²SCAN and LAK are meta-GGAs, and HSE06 is a screened hybrid. A quadrupole coupling, as NMR sees it, is C_Q = eQV_zz/h, where V_zz is the largest principal value in size of the electric field gradient at the nucleus, with the atoms at rest and no spin. η is that tensor's asymmetry, from 0 to 1, and near 1 the sign of C_Q means little. Q is 2.85783 for ²H, −25.58 for ¹⁷O, 772 for ¹¹⁵In, 107 for ⁷¹Ga and 122 for ⁶⁷Zn, in mb (Pyykkö, Mol. Phys. 116, 1328, 2018), the last good to 8%. The cores are frozen, so their polarisation is left out. Semicore r²SCAN frees the s and p shells under the metals' d shells, with their _sv_GW potentials at 520 eV. In, Ga and Zn count as bonded to O within 2.65, 2.35 and 2.5 Å, and to H within 2.45, 2.2 and 2.25, and H to O within 1.3.", "film's_making": "The film is modelled by 8 cubic, periodic and stoichiometric cells of 180 atoms, with no surface and no hydrogen of their own. A learned potential cooled each from a melt, at 10 K/ps from 1,900 to 700 K, at no pressure. r²SCAN relaxed the cells to zero pressure, though a cube keeps a shear stress of about 1 GPa, and aged them: it put a vacancy (neutral, and +2) or a proton at each O, or a hydride beside each metal atom, relaxed, undid that and relaxed again, and kept any form that was over 0.04 eV lower with no O–O or metal–metal bond. A wider search can still find lower ones. A sputtered or ALD film isn't made so, and its structure may differ.", "known_errors": "Against PySCF's r²SCAN with all electrons in 11 small molecules, the gradients at In, Ga and Zn were on average 10 to 12% too small with the usual potentials, and 2 to 4% with semicore ones, which free the next s and p shells. With either they were about 4% too small at O, and 3% too large at H. In four cells of amorphous InGaZnO₄, semicore potentials raised In's by 10%, Ga's by 9% and Zn's by 4%. No value here is corrected for that. In five defects' cells with the usual potentials, a cutoff of 600 eV or four k-points moved an element's in r²SCAN by under 1% on average. No larger cell was tried, and no second code has repeated a film.", "lab_check": "Against seven measured couplings of Zn, Ga and O in crystalline oxides and hydroxides, r²SCAN's median miss was 20%, which misses our bar of 15%, LAK's 20% and HSE06's 18%. r²SCAN's were 20 to 26% too small at three Ga, 43% at the one Zn, and up to 17% too large at three O. With semicore potentials, which we tried afterwards, its median miss was 18%. We found none at In or H, or in a film.", "series": "Quadrupole couplings: perfect cells of amorphous In–Ga oxide (In:Ga = 1:5)", "cell": {"name": "cell 8", "atoms": "In12 Ga60 O108", "side_Å": 12.98, "film's_density_g/cm³": 5.5}, "¹¹⁵In": {"columns": "the atom (and its neighbours), its shortest and longest bonds in Å, C_Q in MHz in r²SCAN, LAK, HSE06 and semicore r²SCAN, and η in r²SCAN", "rows": ["0 (6 O) 2.11 2.35 174 172 182 186 0.56", "1 (6 O) 2.08 2.34 236 234 247 255 0.79", "2 (5 O) 2.07 2.16 202 201 212 226 0.57", "3 (6 O) 2.03 2.43 -306 -306 -324 -335 0.79", "4 (6 O) 2.12 2.30 191 188 201 211 0.92", "5 (5 O) 2.13 2.20 235 232 248 260 0.89", "6 (5 O) 2.07 2.26 197 194 205 210 0.58", "7 (6 O) 2.13 2.32 -138 -137 -146 -157 0.58", "8 (5 O) 2.09 2.20 243 242 257 272 0.91", "9 (4 O) 2.02 2.08 230 228 241 252 0.86", "10 (5 O) 2.05 2.21 252 251 265 270 0.79", "11 (6 O) 2.07 2.29 -257 -256 -268 262 0.89"], "mean_size_of_C_Q_MHz": {"all": {"r²SCAN": 222, "LAK": 220, "HSE06": 233, "semicore r²SCAN": 241}, "the 5 with 5 O": {"r²SCAN": 226, "LAK": 224, "HSE06": 238, "semicore r²SCAN": 248}, "the 6 with 6 O": {"r²SCAN": 217, "LAK": 215, "HSE06": 228, "semicore r²SCAN": 234}}}, "⁷¹Ga": {"columns": "the atom (and its neighbours), its shortest and longest bonds in Å, C_Q in MHz in r²SCAN, LAK, HSE06 and semicore r²SCAN, and η in r²SCAN", "rows": ["12 (5 O) 1.88 2.08 -13.1 -13.3 -13.8 -13.4 0.73", "13 (5 O) 1.86 2.03 11.5 11.6 11.9 -12.4 0.95", "14 (5 O) 1.88 2.02 -7.0 -7.0 -7.2 7.9 0.95", "15 (5 O) 1.89 2.05 16.0 16.0 16.5 17.0 0.48", "16 (4 O) 1.84 1.91 17.3 17.4 17.6 18.5 0.57", "17 (6 O) 1.88 2.24 -22.8 -23.1 -23.6 -24.3 0.33", "18 (5 O) 1.84 2.05 -11.7 -11.9 -12.3 -13.0 0.19", "19 (5 O) 1.88 2.01 12.9 12.9 13.3 14.1 0.94", "20 (4 O) 1.82 1.94 15.3 15.4 15.9 16.2 0.51", "21 (4 O) 1.80 1.90 18.6 18.8 19.1 19.4 0.37", "22 (5 O) 1.87 2.08 -8.0 -8.2 -8.3 -8.5 0.24", "23 (4 O) 1.81 1.85 6.1 6.1 6.4 6.6 0.90", "24 (4 O) 1.81 1.88 13.4 13.5 13.9 15.2 0.10", "25 (4 O) 1.80 1.86 19.8 19.8 20.3 21.1 0.44", "26 (5 O) 1.87 2.04 9.4 9.2 9.6 9.9 0.36", "27 (4 O) 1.81 1.87 15.2 15.2 15.7 17.3 0.81", "28 (5 O) 1.90 1.96 14.6 14.7 15.1 15.7 0.86", "29 (4 O) 1.86 1.87 -15.4 -15.3 -15.9 -17.2 0.37", "30 (4 O) 1.80 1.92 19.2 19.2 19.9 21.1 0.70", "31 (4 O) 1.82 1.85 -10.6 -10.5 -11.0 -11.4 0.15", "32 (4 O) 1.81 1.95 19.3 19.4 20.3 21.2 0.83", "33 (5 O) 1.85 2.07 -14.4 -14.5 -14.9 -15.6 0.41", "34 (5 O) 1.91 2.17 16.5 16.7 17.1 17.9 0.88", "35 (5 O) 1.85 1.99 -18.0 -18.1 -18.5 -19.4 0.95", "36 (4 O) 1.82 1.90 19.9 20.0 20.9 21.6 0.39", "37 (4 O) 1.82 1.93 33.9 33.8 35.0 36.9 0.46", "38 (6 O) 1.86 2.29 -14.3 -14.5 -14.7 -15.4 0.66", "39 (5 O) 1.88 2.02 16.3 16.4 16.7 17.8 0.43", "40 (4 O) 1.80 1.89 -19.3 -19.3 -20.2 -21.5 0.62", "41 (4 O) 1.86 1.88 17.1 17.2 17.6 18.4 0.86", "42 (4 O) 1.81 1.88 17.2 17.3 17.8 18.8 0.62", "43 (5 O) 1.86 2.21 -24.4 -24.6 -25.4 -26.6 0.88", "44 (4 O) 1.82 1.90 21.5 21.6 22.2 23.3 0.88", "45 (5 O) 1.88 1.99 29.2 29.5 30.2 32.1 0.29", "46 (4 O) 1.81 1.92 21.0 21.3 21.8 22.4 0.33", "47 (4 O) 1.82 1.90 12.4 12.5 13.0 14.0 0.36", "48 (4 O) 1.79 1.87 -26.8 -26.8 -28.4 -29.8 0.74", "49 (5 O) 1.89 2.29 -14.5 -14.6 -15.1 -15.9 0.31", "50 (4 O) 1.85 1.91 20.3 20.4 21.0 22.1 0.53", "51 (5 O) 1.88 1.95 18.2 18.2 18.8 19.9 0.13", "52 (4 O) 1.82 1.95 22.7 22.8 23.3 24.0 0.91", "53 (4 O) 1.80 1.93 -26.7 -26.7 -28.1 -29.0 0.71", "54 (4 O) 1.81 1.91 -15.3 -15.2 -16.0 -16.3 0.89", "55 (4 O) 1.86 1.92 -11.6 -11.7 -12.0 -12.2 0.53", "56 (4 O) 1.79 1.91 -20.6 -20.7 -21.4 -22.6 0.48", "57 (5 O) 1.84 2.18 -17.0 17.2 -17.5 -18.4 0.99", "58 (4 O) 1.81 1.89 13.6 13.6 14.0 14.5 0.40", "59 (5 O) 1.87 2.20 -13.9 -13.9 -14.4 -15.1 0.35", "60 (5 O) 1.88 2.05 7.5 7.6 7.8 8.8 0.92", "61 (6 O) 1.95 2.15 -7.6 -7.6 -7.9 -8.4 0.03", "62 (4 O) 1.84 1.91 -17.7 -17.7 -18.2 -19.7 0.70", "63 (4 O) 1.81 1.86 16.4 16.4 16.9 17.9 0.64", "64 (5 O) 1.85 2.00 12.4 12.4 12.6 13.9 0.87", "65 (4 O) 1.84 1.88 10.8 10.9 11.3 11.8 0.75", "66 (4 O) 1.81 1.86 22.4 22.3 23.0 24.2 0.60", "67 (5 O) 1.88 2.14 -15.3 -15.5 -15.9 -16.7 0.45", "68 (5 O) 1.88 2.13 13.5 13.6 14.0 14.8 0.47", "69 (4 O) 1.84 1.88 -15.9 -15.8 -16.6 -17.4 0.61", "70 (4 O) 1.83 1.89 29.1 29.2 30.1 31.8 0.49", "71 (4 O) 1.80 1.85 -10.6 -10.6 -11.0 -11.6 0.64"], "mean_size_of_C_Q_MHz": {"all": {"r²SCAN": 16.6, "LAK": 16.6, "HSE06": 17.1, "semicore r²SCAN": 18.0}, "the 34 with 4 O": {"r²SCAN": 18.0, "LAK": 18.1, "HSE06": 18.7, "semicore r²SCAN": 19.6}, "the 23 with 5 O": {"r²SCAN": 14.6, "LAK": 14.7, "HSE06": 15.1, "semicore r²SCAN": 15.9}, "the 3 with 6 O": {"r²SCAN": 14.9, "LAK": 15.1, "HSE06": 15.4, "semicore r²SCAN": 16.0}}}, "¹⁷O": {"columns": "the atom (and its neighbours), its shortest and longest bonds in Å, C_Q in MHz in r²SCAN, LAK, HSE06 and semicore r²SCAN, and η in r²SCAN", "rows": ["72 (InGa2) 1.85 2.02 5.40 5.04 5.63 5.41 0.30", "73 (Ga3) 1.83 2.02 5.28 4.88 5.52 5.30 0.38", "74 (Ga3) 1.86 2.20 3.26 3.15 3.39 3.27 0.39", "75 (InGa2) 1.84 2.23 6.38 6.02 6.56 6.40 0.69", "76 (In2Ga) 1.80 2.18 3.80 3.56 3.97 3.80 0.69", "77 (InGa2) 1.82 2.13 4.93 4.47 5.20 4.94 0.29", "78 (InGa2) 1.84 2.24 5.53 5.15 5.78 5.54 0.15", "79 (InGa2) 1.86 2.17 4.40 4.12 4.55 4.41 0.62", "80 (Ga3) 1.91 1.94 4.26 3.90 4.48 4.28 0.79", "81 (Ga3) 1.84 1.89 4.76 4.27 5.04 4.78 0.37", "82 (InGa2) 1.81 2.20 5.00 4.64 5.21 5.02 0.72", "83 (InGa3) 1.85 2.29 3.07 -2.93 3.25 3.09 0.99", "84 (In2Ga) 1.80 2.19 4.20 3.93 4.39 4.20 0.18", "85 (InGa2) 1.88 2.14 5.42 5.05 5.65 5.42 0.43", "86 (Ga3) 1.81 1.89 4.86 4.48 5.09 4.88 0.52", "87 (InGa2) 1.85 2.22 -5.40 -5.24 -5.51 -5.40 0.52", "88 (InGa2) 1.83 2.30 6.42 6.06 6.63 6.45 0.45", "89 (Ga3) 1.87 2.03 3.09 2.85 3.25 3.10 0.41", "90 (Ga3) 1.82 1.93 5.62 5.24 5.83 5.64 0.41", "91 (Ga3) 1.84 2.08 4.65 4.35 4.79 4.66 0.37", "92 (InGa2) 1.81 2.12 5.43 5.16 5.62 5.45 0.60", "93 (InGa2) 1.82 2.13 -5.11 -4.83 -5.27 -5.13 0.86", "94 (In2Ga2) 1.93 2.24 -1.94 -1.94 -1.90 -1.94 0.51", "95 (InGa2) 1.91 2.14 5.98 5.55 6.22 5.97 0.36", "96 (Ga3) 1.83 1.86 5.05 4.58 5.30 5.06 0.39", "97 (InGa2) 1.81 2.25 5.33 4.94 5.55 5.35 0.52", "98 (InGa2) 1.84 2.15 -4.78 -4.52 4.95 -4.81 0.98", "99 (InGa2) 1.87 2.13 5.32 4.96 5.55 5.33 0.48", "100 (Ga3) 1.88 1.95 5.70 5.35 5.92 5.72 0.38", "101 (InGa2) 1.86 2.20 3.43 3.20 3.54 3.44 0.32", "102 (Ga3) 1.88 1.91 5.73 5.33 5.95 5.75 0.83", "103 (Ga3) 1.81 1.88 5.92 5.50 6.14 5.95 0.11", "104 (Ga2) 1.80 1.80 -6.23 -5.87 -6.46 -6.25 0.63", "105 (Ga3) 1.82 1.96 6.19 5.85 6.37 6.21 0.03", "106 (InGa2) 1.88 2.08 6.16 5.85 6.31 6.17 0.16", "107 (Ga3) 1.85 2.02 6.90 6.49 7.10 6.93 0.30", "108 (Ga3) 1.85 1.98 5.24 4.96 5.42 5.25 0.67", "109 (Ga3) 1.86 1.97 5.52 5.23 5.66 5.54 0.24", "110 (InGa2) 1.81 2.13 7.27 6.88 7.47 7.29 0.09", "111 (Ga3) 1.82 1.92 5.33 4.91 5.55 5.35 0.39", "112 (Ga3) 1.86 1.91 5.13 4.80 5.32 5.15 0.06", "113 (In2Ga) 1.79 2.17 5.44 5.02 5.67 5.45 0.49", "114 (Ga3) 1.84 1.89 4.54 4.27 4.68 4.56 0.12", "115 (InGa3) 1.87 2.29 -3.30 -3.17 -3.39 -3.31 0.31", "116 (InGa2) 1.82 2.13 6.44 5.98 6.66 6.45 0.05", "117 (Ga3) 1.85 1.90 5.33 4.99 5.52 5.35 0.55", "118 (Ga3) 1.87 2.05 4.77 4.39 5.00 4.78 0.65", "119 (Ga3) 1.84 2.15 5.02 4.67 5.22 5.04 0.49", "120 (Ga3) 1.87 1.93 7.28 6.91 7.42 7.30 0.47", "121 (InGa2) 1.86 2.13 3.81 3.55 3.95 3.81 0.38", "122 (Ga3) 1.84 1.86 5.87 5.49 6.06 5.89 0.31", "123 (In2Ga2) 1.88 2.32 1.86 1.82 1.88 1.86 0.79", "124 (InGa2) 1.88 2.07 4.06 3.82 4.22 4.07 0.37", "125 (In2Ga) 1.85 2.36 4.71 4.54 4.81 4.70 0.76", "126 (Ga3) 1.82 1.99 4.98 4.64 5.18 5.00 0.42", "127 (InGa2) 1.86 2.20 4.89 4.61 5.06 4.90 0.31", "128 (InGa2) 1.88 2.17 -3.00 -2.80 -3.19 -3.01 0.94", "129 (In2Ga) 1.82 2.35 4.32 4.08 4.46 4.32 0.52", "130 (In2Ga) 1.86 2.13 5.21 4.87 5.40 5.23 0.59", "131 (Ga3) 1.83 1.87 5.56 5.21 5.74 5.59 0.45", "132 (InGa2) 1.81 2.08 6.08 5.72 6.26 6.10 0.69", "133 (InGa2) 1.80 2.18 3.99 3.78 4.09 3.99 0.90", "134 (Ga3) 1.82 1.92 4.89 4.55 5.08 4.91 0.41", "135 (InGa2) 1.84 2.19 5.52 5.21 5.72 5.54 0.47", "136 (InGa2) 1.83 2.16 5.84 5.45 6.05 5.85 0.13", "137 (InGa2) 1.84 2.12 5.00 4.66 5.20 5.01 0.88", "138 (Ga3) 1.84 1.95 5.69 5.31 5.89 5.71 0.25", "139 (Ga3) 1.89 2.02 4.89 4.58 5.13 4.91 0.29", "140 (Ga3) 1.81 2.01 5.18 4.91 5.32 5.18 0.33", "141 (In3Ga) 2.01 2.27 2.84 2.74 2.91 2.82 0.49", "142 (Ga3) 1.88 1.96 4.82 4.54 4.98 4.84 0.31", "143 (Ga3) 1.86 1.91 6.41 6.02 6.61 6.44 0.43", "144 (InGa2) 1.82 2.14 5.35 4.94 5.57 5.37 0.71", "145 (Ga3) 1.86 2.24 5.84 5.60 5.95 5.86 0.52", "146 (Ga2) 1.81 1.82 -5.01 -4.69 -5.21 -5.03 0.93", "147 (Ga3) 1.85 1.93 5.98 5.48 6.23 6.00 0.20", "148 (Ga4) 1.86 2.14 2.57 2.47 2.66 2.57 0.87", "149 (InGa2) 1.91 2.16 5.33 5.05 5.49 5.34 0.36", "150 (InGa2) 1.85 2.05 5.03 4.67 5.24 5.04 0.32", "151 (Ga3) 1.93 1.99 4.21 4.05 4.32 4.22 0.35", "152 (Ga4) 1.93 2.17 -2.84 -2.75 -2.91 -2.85 0.23", "153 (Ga3) 1.84 1.96 6.19 5.82 6.37 6.20 0.33", "154 (InGa2) 1.82 2.05 4.57 4.15 4.85 4.58 0.09", "155 (Ga3) 1.84 1.97 7.02 6.66 7.21 7.05 0.02", "156 (Ga3) 1.88 1.95 4.61 4.43 4.68 4.63 0.13", "157 (Ga3) 1.84 2.08 5.09 4.78 5.22 5.10 0.31", "158 (Ga3) 1.83 1.94 4.40 4.19 4.54 4.42 0.57", "159 (InGa2) 1.86 2.07 5.03 4.74 5.18 5.04 0.37", "160 (Ga3) 1.82 2.02 3.24 3.00 3.36 3.24 0.77", "161 (In3Ga) 2.06 2.26 -2.03 1.96 -2.08 -2.02 0.98", "162 (InGa2) 1.91 2.13 6.76 6.40 6.96 6.76 0.25", "163 (Ga3) 1.82 1.89 6.07 5.70 6.27 6.09 0.19", "164 (Ga3) 1.82 1.89 4.88 4.57 5.05 4.90 0.10", "165 (InGa3) 1.87 2.19 -1.52 -1.48 -1.53 -1.53 0.66", "166 (InGa2) 1.86 2.18 5.98 5.58 6.20 5.99 0.29", "167 (Ga3) 1.91 1.95 6.04 5.64 6.25 6.06 0.49", "168 (Ga3) 1.85 1.92 4.72 4.36 4.93 4.73 0.43", "169 (InGa2) 1.80 2.07 4.97 4.59 5.19 4.97 0.36", "170 (Ga3) 1.86 1.88 5.29 4.92 5.49 5.31 0.70", "171 (InGa2) 1.79 2.34 5.32 5.13 5.41 5.33 0.60", "172 (InGa2) 1.84 2.14 5.34 5.04 5.51 5.35 0.67", "173 (Ga4) 1.87 2.18 -2.59 -2.50 -2.68 -2.61 0.66", "174 (Ga4) 1.84 2.21 -2.13 -2.01 -2.25 -2.14 0.75", "175 (Ga3) 1.85 1.93 5.27 5.02 5.42 5.29 0.17", "176 (In2Ga2) 1.91 2.43 -3.05 -2.92 -3.09 -3.04 0.74", "177 (Ga3) 1.86 2.03 4.44 4.22 4.53 4.45 0.88", "178 (Ga3) 1.80 1.89 4.65 4.15 4.91 4.66 0.46", "179 (Ga3) 1.81 1.93 5.61 5.19 5.83 5.64 0.17"], "mean_size_of_C_Q_MHz": {"all": {"r²SCAN": 4.91, "LAK": 4.6, "HSE06": 5.08, "semicore r²SCAN": 4.92}, "the 94 with 3 metals": {"r²SCAN": 5.2, "LAK": 4.87, "HSE06": 5.39, "semicore r²SCAN": 5.22}, "the 12 with 4 metals": {"r²SCAN": 2.48, "LAK": 2.39, "HSE06": 2.55, "semicore r²SCAN": 2.48}}}, "run_times": ["r²SCAN ground state, with core levels and field gradients, in VASP (180 atoms): 735 s on 16 vCPUs (Intel Xeon).", "LAK ground state, with core levels and field gradients, in VASP (180 atoms): 1,049 s on 16 vCPUs (AMD EPYC).", "HSE06 ground state, with core levels and field gradients, in VASP (180 atoms): 3,678 s on 16 vCPUs (Intel Xeon).", "semicore r²SCAN ground state, with core levels and field gradients, in VASP (180 atoms): 2,234 s on 16 vCPUs (Intel Xeon)."]}